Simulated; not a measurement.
{"formula": "AgAlS2", "space_group": "R3m", "property": "electronic permittivity and Born charges", "method": {"name": "HSE06 perturbation theory, with the ions held, on the structure from r²SCAN", "program": "dft", "known_error": "In our tests of HSE06 on 19 crystals without moments, the electronic permittivity was typically 2% from the measured one, and at worst 35% too low."}, "notes": ["The indices and the reflectance, at normal incidence, hold well below the gap and above the vibrations, and the polarisability is by Clausius and Mossotti's relation. A single permittivity is a mean over directions, and the single index and the reflectance follow from the mean electronic permittivity. The principal indices are listed lowest first, and the birefringence is their spread.", "Tensors have x along a and y in the plane of a and b, and a Born tensor is that of the atom at its site's listed position, with a row for each direction of the field. An element's sites are numbered in the structure's order.", "The structure's stability wasn't tested in HSE06.", "The remaining notes are on the crystal's structure and ground state.", "r²SCAN puts Cu's and Ag's filled d levels too high, so such a compound's gap is typically 0.6 to 1.1 eV too narrow, and can close."], "caution": "Some of these results are doubtful; see the notes after them.", "values": {"electronic_permittivity": 6.36, "refractive_index": 2.52, "principal_refractive_indices": [2.457, 2.457, 2.647], "birefringence": 0.191, "reflectance_below_the_gap": 0.187, "electronic_polarisability_Å3_per_formula_unit": 11.3, "electronic_permittivity_tensor": [[6.04, 0, 0], [0, 6.04, 0], [0, 0, 7.01]], "born_charges_e": [{"site": "Ag", "mean": 1.16, "tensor": [[1.03, 0, 0], [0, 1.03, 0], [0, 0, 1.42]]}, {"site": "Al", "mean": 3.15, "tensor": [[3.5, 0, 0], [0, 3.5, 0], [0, 0, 2.45]]}, {"site": "S1", "mean": -2.36, "tensor": [[-2.47, 0, 0], [0, -2.47, 0], [0, 0, -2.15]]}, {"site": "S2", "mean": -1.95, "tensor": [[-2.06, 0, 0], [0, -2.06, 0], [0, 0, -1.73]]}]}, "measured": ["Measured on AgAlS2 (chalcopyrite, I-42d): refractive index 2.3."], "structure": {"cell": {"a": 3.517, "c": 20.664}, "sites": [["Ag", "3a", 0, 0, 0], ["Al", "3a", 0, 0, 0.1563], ["S", "3a", 0, 0, 0.4226], ["S", "3a", 0, 0, 0.8832]], "relaxed_in": "r²SCAN", "starting_structure": "a calculated one from the Materials Project"}, "ground_state": {"method": "r²SCAN", "program": "dft", "energy_above_hull_meV_per_atom": 89, "magnetic_order": "none"}, "notes_on_the_results": {"notes": ["Those differ slightly, which adds to the error of any difference between the runs, and can by itself fail a check.", "The field's first k-mesh was too coarse, so HSE06's response is from a finer one.", "The remaining notes are on the crystal's structure and ground state.", "The crystal lies 89 meV per atom above another structure of this formula, a measured one (COD 1509153) in space group I-42d."]}, "run_times": {"this_property": ["HSE06 single point (4 atoms, 64 k-points): 7 s on 16 vCPUs (Intel Xeon).", "HSE06 DFPT permittivity and Born charges with their ground state (4 atoms, 64 k-points): 2.4 min on 16 vCPUs (Intel Xeon).", "HSE06 DFPT permittivity and Born charges with their ground state (4 atoms, 256 k-points, further k-points of its own for the field's response): 65 s on 16 vCPUs (Intel Xeon).", "Together these used 58 vCPU-minutes."]}}